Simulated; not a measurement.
{"formula": "Ba3In4Al2", "space_group": "C2/m", "property": "plasma frequency and Fermi velocity", "method": {"name": "r²SCAN", "program": "The DFT code and BoltzTraP2 26.3.1", "known_error": "In our tests on 28 metals, its plasma frequencies missed the measured ones by 13% in the median and were mostly too high, most of all in the magnets Fe and FeSn, at 1.7 and 2.6 times the measured."}, "notes": ["BoltzTraP2 interpolated the bands from 514 irreducible k-points. The sums over the Fermi surface are at 300 K, without spin–orbit coupling. The plasma frequency is Drude's, unscreened. All electrons are taken to have one mean free path λ, which isn't calculated. Correlations that make electrons heavier are left out."], "structure": {"cell": {"a": 13.375, "b": 4.77, "c": 9.813, "beta": 95.88}, "sites": [["Ba", "2a", 0, 0, 0], ["Ba", "4i", 0.3348, 0, 0.3353], ["In", "4i", 0.0579, 0, 0.3843], ["In", "4i", 0.2799, 0, 0.9374], ["Al", "4i", 0.3891, 0, 0.7201]], "relaxed_in": "r²SCAN", "starting_structure": "a calculated one from the Alexandria database"}, "values": {"plasma_frequency_eV": 2.86, "rms_fermi_velocity_1e5_m_per_s": 4.44, "resistivity_times_mean_free_path_1e-16_ohm_m2": 29.9, "lowest_plasma_frequency_eV": 1.62, "highest_plasma_frequency_eV": 3.4, "resistivity_times_mean_free_path_along_best_axis_1e-16_ohm_m2": 21.3, "resistivity_times_mean_free_path_along_worst_axis_1e-16_ohm_m2": 73.0}, "ground_state": {"method": "r²SCAN", "program": "dft", "energy_above_hull_meV_per_atom": 45, "magnetic_order": "none"}, "notes_on_the_results": {"notes": ["The plasma frequency is 3.40 eV along b, 3.21 at 17° from [10−1] and 1.62 along [101], with a root mean square of 2.86. On their own k-mesh, these sums have 0.55 states per eV and atom at the Fermi level.", "The resistivity times λ is 21.3 × 10⁻¹⁶ Ω m² along b, 25.0 at 18° from [10−1] and 73.0 along [101], with a harmonic mean of 29.9."]}, "run_times": {"this_property": ["r²SCAN single point with band energies, 5 runs (9 atoms, 162 k-points): from 12 s (bands at 69 k-points) to 22 s (bands at 320 k-points) on 16 vCPUs (AMD EPYC), summing to 84 s.", "BoltzTraP2, band interpolation and Boltzmann transport, 3 runs (9 atoms): from 4 s (6 bands, 69 irreducible k-points) to 5 s (7 bands, 514 irreducible k-points) on 4 vCPUs (AMD EPYC), summing to 13 s.", "Together these used 23 vCPU-minutes."]}}